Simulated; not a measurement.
{"formula": "RuGa", "space_group": "Pm-3m", "property": "relaxed structure and ground state", "method": {"name": "optB86b-vdW", "program": "VASP 6.6.1", "in_general": "The crystal is relaxed with density functional theory in VASP, a plane-wave PAW code, using optB86b-vdW, a nonlocal van der Waals functional, with spin. DFT starts from a learned potential's guess (PET-MAD or PET-OMat) where that lies near the starting structure, and from the starting structure too where the guess goes far. A few collinear magnetic orders are tried wherever a moment survives, and the relaxation keeps the starting symmetry unless such an order lowers it. All this is at 0 K, for perfectly ordered crystals, without zero-point energy, spin–orbit coupling or a Hubbard U. VASP gives the energies, forces and stresses, and our own optimiser moves the atoms and the cell, with the stress corrected for the finite cutoff."}, "structure": {"cell": {"a": 3.01}, "sites": [["Ru", "1a", 0, 0, 0], ["Ga", "1b", 0.5, 0.5, 0.5]], "relaxed_in": "optB86b-vdW", "starting_structure": "a measured one from the Crystallography Open Database", "before_relaxation": {"space_group": "Pm-3m", "cell": {"a": 3.01}, "sites": [["Ru", "1a", 0, 0, 0], ["Ga", "1b", 0.5, 0.5, 0.5]]}}, "values": {"volume_Å3_per_atom": 13.64, "density_g_per_cm3": 10.4, "formation_energy_eV_per_atom": -0.26, "band_gap_eV": 0.0, "magnetic_order": "none"}, "measured": ["Measured at an unlisted temperature: a = 3.010 Å (Monatshefte für Chemie 94, 838, 1963; COD 1523920). The relaxed volume is the same."], "notes_on_the_results": {"notes": ["Relaxed RuGa: space group Pm-3m, 2 atoms in the primitive cell, 13.64 Å³ per atom, 10.40 g/cm³", "Neighbours: Ru has 8 Ga at 2.61 Å and 6 Ru at 3.01 Å. Ga has 8 Ru at 2.61 Å and 6 Ga at 3.01 Å.", "Formation energy: −0.260 eV per atom, from hcp Ru (space group P6_3/mmc) and α-Ga (space group Cmce).", "Magnetism: no moments. No lower state came from starting with parallel or opposed spins.", "Band gap (optB86b-vdW): none, so it is a metal. The density of states at the Fermi level, averaged over about 0.1 eV, is 0.94 per eV per atom."]}, "run_times": {"this_calculation": ["VASP, optB86b-vdW single point, 7 runs (light settings): from 17 s (2 atoms, 1,458 k-points, spin-polarised) to 58 s (4 atoms, 1,024 k-points, spin-polarised) on 16 vCPUs, summing to 4.1 min.", "The learned potential PET-OMat, finite-difference Hessian to precondition DFT's relaxation, 2 runs (2 atoms): 9 s each on 4 vCPUs (AMD EPYC).", "VASP, optB86b-vdW relaxation, 2 runs (2 atoms, 3 steps): 43 s (4,000 k-points) and 62 s (13×13×13 k-mesh) on 16 vCPUs (AMD EPYC).", "VASP, optB86b-vdW single point with band energies (2 atoms, 1,458 k-points, bands at 146 k-points): 27 s on 16 vCPUs (Intel Xeon).", "Together these used 1.7 vCPU-hours."]}}